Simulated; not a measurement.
{"formula": "Co3Sn2S2", "space_group": "R-3m", "property": "magnetic moments under pressure", "method": {"name": "r²SCAN, from cells of slightly less and more volume with the shape and atoms relaxed, at 0 K", "program": "dft", "known_error": "In our tests of r²SCAN on three strongly magnetic metals, the net moment's fall with pressure was within 12% of the measured one in two of them, but three times too small in YFe₂, and in 29 crystals whose d ln m/d ln V was 1 or more, another meta-GGA found no magnetic order in half, and typically differed by a factor of two in the rest."}, "notes": ["The values leave out spin–orbit coupling.", "The remaining notes are on the crystal's structure and ground state.", "r²SCAN can give a metal moments that are too large, or that the real one lacks, and can choose the wrong order.", "r²SCAN puts the magnetic metals Cr, Fe and Co too low in energy beside many of their compounds, so this crystal's energy above the hull may be too high."], "caution": "The crystal's structure or ground state is in some doubt; see the notes after the results.", "structure": {"cell": {"a": 5.362, "c": 13.012}, "sites": [["Co", "9d", 0.5, 0, 0.5], ["Sn", "3a", 0, 0, 0], ["Sn", "3b", 0, 0, 0.5], ["S", "6c", 0, 0, 0.2805]], "relaxed_in": "r²SCAN", "starting_structure": "a measured one from the Crystallography Open Database"}, "values": {"log_moment_slope_with_log_volume": 1.0, "hydrostatic_bulk_modulus_GPa": 112}, "ground_state": {"method": "r²SCAN", "program": "dft", "energy_above_hull_meV_per_atom": 20, "magnetic_order": "ferromagnetic", "kind_of_order_is_decided_in_this_method": false}, "notes_on_the_results": {"notes": ["With 2% less and more volume (steps of 0.02 in ln V), and the shape and atoms relaxed, in the same magnetic order, the pressure changes by +2.35 and −2.13 GPa, which is a bulk modulus of 112 GPa. Each 1% of volume changes a by 0.35% and c by 0.29%.", "The integral of the spin density's size, which is 0.24 μB per atom, changes by −1.92% when squeezed and by +2.07% when stretched, so d ln m/d ln V is 1.00. The net moment doesn't change.", "The remaining notes are on the crystal's structure and ground state.", "The magnetic order is undecided, since the lowest states are too close to rank with confidence."]}, "run_times": {"this_property": ["r²SCAN relaxation in a fixed cell, 5 runs (7 atoms, 1,024 k-points, spin-polarised): from 9 s (1 step) to 18 s (3 steps) on 16 vCPUs (AMD EPYC), summing to 66 s."]}}